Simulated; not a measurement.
{"formula": "Ag3NbSe2S2", "space_group": "Cmm2", "property": "point defect", "of": {"defect": "Cr on Nb's site"}, "method": {"name": "HSE06 supercell at one k-point, with the atoms held where r²SCAN+rVV10 left them after a search in PBEsol, and corrected for its size", "program": "VASP 6.6.1, with our DFT code for the band gap and the permittivities, and pydefect 0.10.1 for the correction", "known_error": "Twelve levels of V to Ni in five semiconductors, none an oxide or halide, lay 0.2 eV too near the valence band on average and up to 0.75."}, "notes": ["Charges from +1 to −1 were calculated, in a supercell of 48 atoms whose images lie 10.7 Å apart. There, at one mean-value k-point, away from Γ, VASP relaxed 16 defect structures with PBEsol, and then, with r²SCAN+rVV10, the best at each charge that the defect held. A relaxation stops, often at its first step in the second functional, once it is predicted to gain under 4 meV more in the first or 8 meV in the second, and that gain is counted. One that runs out of steps may have up to 50 meV left. The size correction (after Kumagai and Oba) uses a static permittivity of 5.5 to 5.7 by axis.", "VASP then ran HSE06 on four of the defect's structures and on the perfect cell, with the atoms held. Those are the states that were stable in r²SCAN or might become so, with any other spin that lay lowest in PBEsol but that neither of the two could hold, and the hybrid hasn't tested any other charge. The valence-band top is the perfect cell's highest level, moved by r²SCAN's step from its k-point to the true top, and the gap of 2.3 eV is HSE06's by our DFT code.", "Where Cr has a partly filled d or f shell, its levels are less sure, since its structures and spins come from semilocal functionals, and a hybrid too can misplace such a shell.", "Only the nearest neighbours are listed, so longer bonds may be left out.", "The remaining notes are on the crystal's structure and ground state.", "r²SCAN+rVV10 puts Cu's and Ag's filled d levels too high, so such a compound's gap is typically 0.6 to 1.1 eV too narrow, and can close."], "values": {"host_band_gap_eV": 2.28, "stable_charges": [0, -1], "transition_levels": [{"charges": "0/-1", "above_valence_band_eV": 0.38, "below_conduction_band_eV": 1.91}]}, "structure": {"cell": {"a": 8.347, "b": 8.773, "c": 6.051}, "sites": [["Ag", "2a", 0, 0, 0], ["Ag", "4c", 0.25, 0.25, 0.4981], ["Nb", "2a", 0, 0, 0.4995], ["Se", "4d", 0.2452, 0, 0.7348], ["S", "4e", 0, 0.2163, 0.2748]], "relaxed_in": "r²SCAN+rVV10", "starting_structure": "a calculated one from the Open Quantum Materials Database"}, "ground_state": {"method": "r²SCAN+rVV10", "program": "our DFT code", "energy_above_hull_meV_per_atom": 60, "magnetic_order": "none"}, "notes_on_the_results": {"notes": ["As the Fermi level rises through the gap, the defect's charge goes from 0 to −1. (0/−1) lies 0.38 eV above the valence-band top and 1.91 eV below the conduction-band bottom. No positive state was found to be stable in the gap.", "Counting from the valence-band top, the study from r²SCAN+rVV10's energies, in the same gap, has (0/−1) at 0.68 eV.", "At a charge of 0, with one unpaired electron and 70% of the atoms' spin on one Cr, it has 2 S at 2.22 Å and 2 Se at 2.39 Å, where Nb had 2 S at 2.33 Å and 2 Se at 2.49 Å. At a charge of −1, with two unpaired electrons and 84% of the atoms' spin on one Cr, it has 2 S at 2.25 Å and 2 Se at 2.41 Å, where Nb had 2 S at 2.33 Å and 2 Se at 2.49 Å."]}, "run_times": {"this_property": ["Our DFT code, r²SCAN single point, 2 runs (8 atoms): 8 s (48 k-points) and 15 s (180 k-points) on 4 vCPUs (AMD EPYC).", "Our DFT code, r²SCAN single point with band energies, 3 runs (8 atoms, 48 k-points): from 15 s (bands at 7 k-points) to 20 s (bands at 70 k-points) on 4 vCPUs (AMD EPYC), summing to 52 s.", "Our DFT code, HSE06 single point with band energies (8 atoms, 54 k-points, bands at 4 k-points): 70 s on 16 vCPUs (AMD EPYC).", "Our DFT code, r²SCAN single point with band energies (8 atoms, 108 k-points, bands at 4 k-points): 11 s on 4 vCPUs (AMD EPYC).", "Our DFT code, r²SCAN DFPT Γ-point phonons, permittivity and Born charges with their ground state (8 atoms, 105 k-points, further k-points of its own for the field's response): 35 s on 16 vCPUs (AMD EPYC).", "pydefect, finite-size charge corrections, 19 runs: 2 s each on 4 vCPUs, summing to 38 s.", "Its runs, timed or not, include those on the perfect crystal, and the semilocal search for the defect's structures."]}}